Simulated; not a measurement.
{"formula": "CsTaSBr4", "space_group": "C2", "property": "spin–orbit splittings at the band edges", "method": {"name": "r²SCAN with spin–orbit coupling", "program": "dft", "known_error": "In our tests on 11 semiconductors with no atom heavier than tellurium, r²SCAN's split-off energies were typically 5% under the measured ones (in Carrier and Wei, arXiv:cond-mat/0403409), while its gaps are usually too narrow, and its spin splittings have had only one test against measurement (Sakano et al., arXiv:1205.3005)."}, "notes": ["The bands, and so the gap, were made self-consistent with spin–orbit coupling, with no atom moved.", "Coordinates of k are in the reciprocal axes of the conventional cell.", "The remaining notes are on the crystal's structure and ground state.", "The gap of a halide in r²SCAN+rVV10 is typically 25 to 35% too narrow, by our tests."], "caution": "The crystal's structure or ground state is in some doubt; see the notes after the results.", "structure": {"cell": {"a": 11.948, "b": 5.401, "c": 7.434, "beta": 110.2}, "sites": [["Cs", "2a", 0, 0, 0], ["Ta", "2b", 0, 0.4136, 0.5], ["S", "2b", 0, 0.0142, 0.5], ["Br", "4c", 0.1509, 0.5077, 0.3432], ["Br", "4c", 0.1601, 0.5087, 0.8203]], "relaxed_in": "r²SCAN+rVV10", "starting_structure": "a calculated one, made by putting other elements into a structure from the Materials Project or the Crystallography Open Database and relaxing it with the learned potential PET-OMat"}, "values": {"r²SCAN_gap_without_the_coupling_eV": 2.38, "r²SCAN_gap_with_the_coupling_eV": 2.32, "valence_top_at": "near k = (0.17, 0.58, −0.08)", "conduction_bottom_at": "near k = (0.92, 0, 0.02)", "valence_spin_splitting_meV": 26, "conduction_spin_splitting_meV": 13, "conduction_spin_splitting_coefficient_α_eV_Å": 0.15}, "ground_state": {"method": "r²SCAN+rVV10", "program": "dft", "energy_above_hull_meV_per_atom": 26, "magnetic_order": "none"}, "notes_on_the_results": {"notes": ["Without the coupling, neither edge is a threefold level that lies clear of the other bands, so no split-off energy is given.", "Spins at the valence edge: the band's two branches lie 26 meV apart. The edge is a valley away from the k-points at which time reversal makes them meet, so it has no linear coefficient. Of such points the band comes nearest to the edge at the zone-boundary point k = (0.5, 0.5, 0), 39 meV lower, near which its branches part by 2αk, with α of 0.18 eV Å roughly along [0 3 −1] and 0.07 across it.", "Spins at the conduction edge: the band's two branches lie 13 meV apart. The edge lies 0.044 Å⁻¹ from the zone-boundary point k = (1, 0, 0), where time reversal makes them meet, and 2.3 meV lower than the band there. Near that point they part by 2αk, with a linear coefficient α of 0.15 eV Å along [1 0 0] and next to nothing across it. The spins keep mostly to one axis, roughly along [1 0 −2]. Their component along it makes up 99% of their squared length, with each direction of k weighted by its splitting squared. Rashba's pattern makes up 19% of the spins' squared length, with the same weights.", "The remaining notes are on the crystal's structure and ground state.", "The crystal's strongest bonds, judged by their lengths, formed layers before its relaxation, and now form a three-dimensional network."]}, "run_times": {"this_property": ["r²SCAN single point, 2 runs (7 atoms): 7 s (36 k-points) and 14 s (200 k-points) on 4 vCPUs (AMD EPYC).", "r²SCAN single point with band energies, 3 runs (7 atoms, 36 k-points): from 8 s to 20 s (both of those: bands at 15 k-points) on 4 vCPUs, summing to 44 s.", "r²SCAN+SOC single point with band energies (7 atoms, 36 k-points, with a search for the band edges over many further k-points): 22 s on 16 vCPUs (AMD EPYC).", "Together these used 10 vCPU-minutes."]}}